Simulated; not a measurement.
{"formula": "C8H7CuIN3", "space_group": "P-1", "property": "orbital make-up of the electronic states", "method": {"name": "r²SCAN+rVV10, with Löwdin's projections of the states", "program": "our DFT code", "known_error": "In our tests on 61 crystals, our DFT code and VASP agreed within 0.05 eV on a centre and 1 point on a share nine times in ten, but another choice of orbitals often changes a share by 10 to 60% of itself, and typically moves a centre by 0.1 eV, or by 0.3 for an early metal's d and 0.7 for a metal's p."}, "notes": ["Our DFT code projects the states on free atoms' orbitals, made orthogonal by Löwdin's method, and our own script averages over energy, so counts and shares are approximate.", "A shell's centre is the mean energy of the middle 80% of its filled states, over all its element's atoms, and its marks are the means around their 10% and 90% points. Its count includes its share of the bonds, so a formally empty shell has one too.", "Energies are from the valence-band top, and states are counted down to −12 eV. A shell may have gaps between its marks, so its centre is a mean and needn't be a level. Weight in a distant band can pull a mark far out, and the centre too.", "The shares of the highest filled and the lowest empty state are means over any states that are degenerate with them. Those within 0.3 eV can differ, since a flatter band nearby can outweigh that state.", "The rest of the states lies in shells that aren't named, such as most elements' outer s, or in no orbital, as between the atoms. Most metals' empty p shells aren't projected on, so their neighbours' counts and shares take in part of that weight.", "These states are calculated without spin–orbit coupling, which would split I 5p.", "The remaining notes are on the crystal's structure and ground state.", "r²SCAN binds monovalent Cu in halides too weakly against divalent Cu and the metal, by 0.3 to 0.5 eV for each Cu atom in our tests against measurement. So it makes the real CuCl, CuBr and CuI unstable, and halides with less Cu too stable.", "r²SCAN+rVV10 puts Cu's and Ag's filled d levels too high, so such a compound's gap is typically 0.6 to 1.1 eV too narrow, and can close."], "caution": "Some of these results are doubtful; see the notes after them.", "structure": {"cell": {"a": 8.007, "b": 8.105, "c": 8.572, "alpha": 113.85, "beta": 101.05, "gamma": 109.36}, "sites": [["Cu", "2i", 0.2248, 0.093, 0.4584], ["C", "2i", 0.1562, 0.8051, 0.0871], ["C", "2i", 0.1582, 0.6425, 0.9478], ["C", "2i", 0.2518, 0.5418, -0.0075], ["C", "2i", 0.3325, 0.7742, 0.3102], ["C", "2i", 0.3382, 0.5292, 0.6096], ["C", "2i", 0.3454, 0.6122, 0.1785], ["C", "2i", 0.4522, 0.5205, 0.2385], ["C", "2i", 0.4708, 0.715, 0.7557], ["N", "2i", 0.239, 0.8694, 0.267], ["N", "2i", 0.3861, 0.3829, 0.6142], ["N", "2i", 0.3987, 0.3189, 0.1504], ["H", "2i", 0.0841, 0.887, 0.0568], ["H", "2i", 0.0873, 0.5963, 0.8058], ["H", "2i", 0.2101, 0.4904, 0.505], ["H", "2i", 0.2537, 0.4129, 0.885], ["H", "2i", 0.2902, 0.2118, 0.0257], ["H", "2i", 0.3957, 0.8259, 0.4553], ["H", "2i", 0.4802, 0.8637, 0.8011], ["I", "2i", 0.1288, 0.9371, 0.683]], "relaxed_in": "r²SCAN+rVV10", "starting_structure": "a measured one from the Crystallography Open Database"}, "values": {"filled_shells": {"Cu 3d": {"electrons_per_atom": 9.7, "centre_eV": -0.97, "lower_mark_eV": -3.0, "upper_mark_eV": -0.3}, "C 2p": {"electrons_per_atom": 2.5, "centre_eV": -6.33, "lower_mark_eV": -10.1, "upper_mark_eV": -2.4}, "N 2p": {"electrons_per_atom": 3.5, "centre_eV": -6.47, "lower_mark_eV": -11.3, "upper_mark_eV": -3.4}, "H 1s": {"electrons_per_atom": 0.6, "centre_eV": -7.61, "lower_mark_eV": -11.1, "upper_mark_eV": -5.1}, "I 5p": {"electrons_per_atom": 5.6, "centre_eV": -2.3, "lower_mark_eV": -3.3, "upper_mark_eV": -0.5}}, "shares_within_0.3_eV_of_the_valence_band_top_percent": {"Cu 3d": 66, "I 5p": 17, "N 2p": 6, "C 2p": 4, "H 1s": 1, "the rest": 6}, "shares_within_0.3_eV_of_the_conduction_band_bottom_percent": {"C 2p": 64, "N 2p": 26, "Cu 3d": 4, "I 5p": 1, "the rest": 5}, "shares_of_the_highest_filled_state_percent": {"Cu 3d": 64, "I 5p": 20, "N 2p": 7, "C 2p": 3, "the rest": 5}, "shares_of_the_lowest_empty_state_percent": {"C 2p": 63, "N 2p": 26, "Cu 3d": 5, "I 5p": 1, "the rest": 5}}, "ground_state": {"method": "r²SCAN+rVV10", "program": "our DFT code", "energy_above_hull_meV_per_atom": 193, "magnetic_order": "none"}, "notes_on_the_results": {"notes": ["What a shell has below the lowest energy that is counted, as in the 2s bands of N, O and F, is left out, so its count can be short. That limit may run through a band here, so the marks and centres of C 2p, N 2p and H 1s may depend on it.", "The remaining notes are on the crystal's structure and ground state.", "Its volume ends 6% smaller than in the measured structure from which it began. The calculation leaves out thermal and zero-point expansion."]}, "run_times": {"this_property": ["Our DFT code, r²SCAN+rVV10 single point with density of states (40 atoms, 4×4×4 k-mesh, 576-point k-mesh for the density of states): 2.3 min on 16 vCPUs (AMD EPYC)."]}}